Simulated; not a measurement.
{"formula": "KBr·H2O", "space_group": "Pmma", "property": "relaxed structure and formation energy", "method": {"name": "r²SCAN+rVV10", "program": "dft", "known_error": "On layered crystals in our tests, it missed measured formation enthalpies by 0.08 eV per atom and volumes by 1.9% on average. Its competing phases and elements may have used any of our builds. Put on one zero, their energies agreed within 0.13 meV per atom in nine of ten, but about one magnetic run in fifty ended in another state."}, "notes": ["A learned potential took the relaxation's first steps, and DFT finished it. No distortion of lower symmetry was looked for, except any that an order of spins or orbitals brings, so the crystal may be unstable against one.", "The hull is built from a list of measured and predicted phases of these elements, in the same method. Most of those were relaxed by a learned potential and then loosely by DFT, which in a few left the potential's cell as it was.", "The formation energy leaves out zero-point energy, which matters with so much hydrogen.", "The formation energy is relative to bcc K, O₂ molecules, H₂ molecules and solid Br₂.", "Our list of phases has no other structure of this formula, so none was compared.", "The gap in r²SCAN+rVV10 is typically 20 to 30% too narrow, by our tests."], "structure": {"cell": {"a": 8.012, "b": 4.582, "c": 5.496}, "sites": [["K", "2a", 0, 0, 0], ["O", "2e", 0.25, 0, 0.3363], ["H", "4k", 0.25, 0.1668, 0.4465], ["Br", "2f", 0.25, 0.5, 0.7737]], "relaxed_in": "r²SCAN+rVV10", "before_relaxation": {"source": "a calculated one, made by putting other elements into a structure from the Materials Project or the Crystallography Open Database and relaxing it with the learned potential PET-OMat", "space_group": "Pmma", "cell": {"a": 8.25, "b": 4.592, "c": 5.716}, "sites": [["K", "2a", 0, 0, 0], ["O", "2e", 0.25, 0, 0.331], ["H", "4k", 0.25, 0.1678, 0.4393], ["Br", "2f", 0.25, 0.5, 0.7597]]}}, "values": {"formation_energy_eV_per_atom": -1.402, "energy_above_hull_meV_per_atom": 30, "cohesive_energy_eV_per_atom": 3.39, "band_gap_eV": 4.95, "gap_is_direct": true, "least_direct_gap_eV": 4.95, "density_g_per_cm3": 2.26, "volume_Å3_per_atom": 20.17, "magnetic_order": "none", "dimensions_of_bonding": 2, "is_polar": false, "nearest_neighbours_Å": {"O–H": 0.98, "H–Br": 2.36, "K–O": 2.73}, "neighbours": {"K": "2 O at 2.73 Å (180° apart) and 4 Br at 3.29 Å [KO₂Br₄ octahedron, angles 79 to 101°]", "O": "2 H at 0.98 Å (103° apart) and 2 K at 2.73 Å (K–O–K 95°)", "H": "1 O at 0.98 Å, facing 1 Br at 2.36 Å (O–H···Br 169°)", "Br": "2 H at 2.36 Å (bonded to other atoms) and 4 K at 3.29 Å"}, "lowest_mixture_of_other_formulas": [{"formula": "H2O", "space_group": "R-3", "share_of_atoms": 0.6, "formation_energy_eV_per_atom": -1.067, "structure_is_from": "the Materials Project"}, {"formula": "KBr", "space_group": "Fm-3m", "share_of_atoms": 0.4, "formation_energy_eV_per_atom": -1.979, "structure_is_from": "the Materials Project"}], "energy_above_that_mixture_meV_per_atom": 30}, "notes_on_the_results": {"notes": ["The strongest bonds, judged by their lengths, form layers, and the shortest contact between those is H–Br at 2.36 Å. Between atoms other than H it is O–Br at 3.32 Å.", "No moments survive from a start with parallel spins.", "The band gap is direct, at Γ."]}, "run_times": {"relaxation_and_ground_state": ["r²SCAN+rVV10 single point (10 atoms, 48 k-points, spin-polarised): 9 s on 4 vCPUs (Intel Xeon).", "r²SCAN+rVV10 relaxation (10 atoms, 48 k-points, 9 steps): 15 s on 4 vCPUs (Intel Xeon).", "r²SCAN+rVV10 relaxation (10 atoms, 180 k-points, 2 steps): 5 s on 16 vCPUs (Intel Xeon).", "r²SCAN+rVV10 single point with band energies (10 atoms, 48 k-points, bands at 86 k-points): 3 s on 16 vCPUs (Intel Xeon).", "r²SCAN+rVV10 single point with band energies (10 atoms, 48 k-points, bands at 4 k-points): 5 s on 4 vCPUs (Intel Xeon).", "Together these used 4.1 vCPU-minutes."]}}